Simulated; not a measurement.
{"property": "formation energy and charge levels of a defect in a 2D semiconductor or insulator", "host": "monolayer phosphorene (black phosphorus)", "formula": "P", "defect": "W on a site of P", "symbol": "W_P", "series": ["Atoms on a site of P, in monolayer phosphorene, with what is put in changing", "Monolayers with W on the site of an atom, with the host changing"], "method": "Plane-wave PAW DFT in our DFT code, on a free-standing monolayer that repeats only in its plane, with no symmetry and no vibrations. r²SCAN+rVV10 made 96 rough relaxations in a cell of 48 sites at one k-point, from different sites, remade bonds, random moves and net spins, and from the lowest neutral shapes among 120 relaxations in a learned potential. The search had no starts from the learned potential PET-MAD. In 3,051 other cases its starts gave a neutral form over 0.1 eV (4% of a typical gap) below the other first starts' in 1.0%, and such a form of another defect in 2.4%. That test covered only neutral states. r²SCAN+rVV10 relaxed the lowest few at each charge in the main cell of 144 sites at Γ, and HSE06, which has no dispersion here, relaxed the lowest few of those, and each charge's shape at the next. r²SCAN+rVV10 also tried HSE06's lowest. rev-vdW-DF2 relaxed only r²SCAN+rVV10's lowest, or failing that HSE06's. Each of these three functionals has its own lattice, which is held. Forces were brought under 0.025 eV/Å. The charges from −2 to +2 were tried. The screened hybrid is a single point on HSE06's structure. It is r²SCAN with a share of exact exchange that follows the sheet's calculated screening, from 7% at short range to 100% at long range. Spin–orbit coupling is only in the values that name it, which are single points with any moment along the normal. Each listed charge's lowest state in the main cell was tested by our DFT code's search for lower electronic states. A charged cell is corrected to a lone defect by our own form of the dielectric-slab correction (after Komsa and others, Phys. Rev. X 4, 031044), with r²SCAN+rVV10's static polarisabilities and the far atoms' potentials.", "lab_check_and_known_error": "This kind missed its lab check for levels, sites and ionisation energies, and passed it for the type of doping. The levels were measured by tunnelling in Mo and W dichalcogenides on substrates, while these sheets are free, and are themselves uncertain by 0.1 to 0.35 eV. With spin–orbit shifts added, HSE06's one-electron levels missed 21 measured depths by 0.30 eV on average (14% of the gap, against a mark of 10%), mostly by being shallower, and ordered 87% of clearly different pairs rightly. Its charge transition levels missed 12 by 0.29 eV (15%), the screened hybrid's by 0.27 (14%), and both ordered only 55% rightly. HSE06 had the measured type of doping in 24 of 26 cases, and the site, shape or spin in 10 of 14, some of them measured on thicker crystals, and two hosts' ionisation energies missed by 3% on average. Before doubtful measurements were set aside those were 25 of 29, 10 of 15 and, for three hosts, 6%. No formation energy was checked against a measurement. In r²SCAN+rVV10, and mostly in Mo and W dichalcogenides, a cell about twice as large moved formation energies and levels by 0.02 eV on average (under 1% of the mean energy or gap), though a shallow carrier's can move by 0.2. In that functional VASP repeated 49 formation energies to 0.02 eV on average (0.7% of their mean size), and 99 levels to under 0.01 eV (0.3% of the gap). In 59 cases from across this kind, a search with three times the starts found an HSE06 state that was over 0.1 eV lower (4% of a typical gap) at 10 of 195 charges, by up to 0.85 eV, though at none in a Mo or W dichalcogenide.", "definitions": "A defect counts as named while its guests stay near their sites and no other atom leaves its own by most of a bond. Other defects of the same atoms, such as swaps, weren't searched in full. Charge transition levels are thermodynamic, between the lowest shapes and spins found at each charge, and include the weakly screened energy of charging a sheet in vacuum. Of the band gaps, only the screened hybrid's and G₀W₀'s have that energy too, so a level just beyond another method's edge (a negative depth) can be inside a free sheet's gap. The screened hybrid's depths can be a few tenths of an eV too large, as its gap is mostly wider than G₀W₀'s and lacks spin–orbit coupling. A substrate or a dielectric would narrow the gap, and make donors and acceptors shallower. A carrier spreads over the cell if its mean weight on the outer half of the atoms is over 60% of that on all. A charge that is only such a carrier isn't counted, and a method that doesn't hold a charge has no value for its levels. A defect that is positive at mid-gap acts as a donor, and one that is negative as an acceptor, while a neutral one may still be a deep trap. There two charges are given where a level lies within 0.1 eV, and a neutral defect's spread carrier counts as given up. The screening length is 2π times the in-plane polarisability. One-electron levels are Kohn–Sham eigenvalues above that method's valence band, aligned by the far atoms with no charge correction. They're among the ten bands on either side of the last filled one, less those that spread over the cell. Without spin or spin–orbit coupling each holds two electrons. HSE06's solid reservoirs have r²SCAN+rVV10's cells, which are scaled to its own minimum unless they hold layers, chains or molecules. In a limit that is rich in one of the host's elements, the monolayer sets the other's, and no further compound is considered. A method in which the monolayer is unstable against its elements has no such limits. Heights count from the bent sheet, and nearest atoms are in Å from the defect's middle, with z along the normal. Moments are Hirshfeld's. A small v is a vacancy.", "notes": ["W_P(+1) bends or strains the whole cell, so its energy depends on the cell's size.", "At the charge +2, r²SCAN+rVV10 didn't hold a further hole at the defect.", "In HSE06 the level to the charge -2 lies well inside the conduction band, and isn't listed."], "host_values": {"lattice_constants_Å": {"HSE06": [3.284, 4.583], "r²SCAN+rVV10": [3.288, 4.587], "rev-vdW-DF2": [3.309, 4.541]}, "bonds_in_HSE06_Å": {"P–P": [2.2, 2.23]}, "band_gap_eV": {"HSE06": 1.6, "screened hybrid": 2.15, "r²SCAN+rVV10": 1.03, "rev-vdW-DF2": 0.78, "r²SCAN+rVV10 with spin–orbit coupling": 1.03, "G₀W₀ from r²SCAN, on HSE06's structure": 2.18}, "valence_band_from_the_vacuum_eV": {"HSE06": -5.46, "screened hybrid": -5.76, "r²SCAN+rVV10": -5.2, "rev-vdW-DF2": -5.16, "r²SCAN+rVV10 with spin–orbit coupling": -5.2}, "static_screening_length_in_r²SCAN+rVV10_Å": 32.4}, "formation_energy_when_neutral_eV": {"caution": "Some of these results are doubtful; see the notes after them.", "from bcc W and black P": {"HSE06": 2.88, "r²SCAN+rVV10": 2.86, "rev-vdW-DF2": 2.64}, "with P from the monolayer itself": {"HSE06": 2.89, "r²SCAN+rVV10": 2.96, "rev-vdW-DF2": 2.74}, "notes_on_the_results": {"caution": ["The defect bends or strains the whole cell, so its energies depend on the cell's size, and a substrate would change them."]}}, "charge_with_the_Fermi_level_at_mid_gap": {"HSE06": "0", "screened hybrid": "0", "r²SCAN+rVV10": "0", "rev-vdW-DF2": "0"}, "charges_stable_within_the_gap": {"HSE06": [1, 0, -1], "screened hybrid": [1, 0, -1]}, "charge_transition_levels": [{"transition": "(+1/0)", "from_the_vacuum_eV": {"HSE06": -5.24, "screened hybrid": -5.27, "r²SCAN+rVV10": -5.18, "rev-vdW-DF2": -5.09, "r²SCAN+rVV10 with spin–orbit coupling": -5.17}, "above_the_valence_band_eV": {"HSE06": 0.21, "screened hybrid": 0.49, "r²SCAN+rVV10": 0.02, "rev-vdW-DF2": 0.07, "r²SCAN+rVV10 with spin–orbit coupling": 0.02}, "below_the_conduction_band_eV": {"HSE06": 1.38, "screened hybrid": 1.66, "r²SCAN+rVV10": 1.02, "rev-vdW-DF2": 0.71, "r²SCAN+rVV10 with spin–orbit coupling": 1.01}}, {"transition": "(0/-1)", "caution": "Some of these results are doubtful; see the notes after them.", "from_the_vacuum_eV": {"HSE06": -4.35, "screened hybrid": -4.4, "r²SCAN+rVV10": -4.42, "rev-vdW-DF2": -4.42, "r²SCAN+rVV10 with spin–orbit coupling": -4.42}, "above_the_valence_band_eV": {"HSE06": 1.11, "screened hybrid": 1.36, "r²SCAN+rVV10": 0.78, "rev-vdW-DF2": 0.74, "r²SCAN+rVV10 with spin–orbit coupling": 0.77}, "below_the_conduction_band_eV": {"HSE06": 0.49, "screened hybrid": 0.8, "r²SCAN+rVV10": 0.26, "rev-vdW-DF2": 0.05, "r²SCAN+rVV10 with spin–orbit coupling": 0.26}, "notes_on_the_results": {"caution": ["At the charge -1 the same atoms were 0.4 eV lower as another defect, in r²SCAN+rVV10's rough search, which isn't counted."]}}], "agreement_of_the_methods": "HSE06, r²SCAN+rVV10 and rev-vdW-DF2 agree on the sign of the formation energy from the elements, and span 0.24 eV, or 8% of the largest. HSE06, screened hybrid, r²SCAN+rVV10 and rev-vdW-DF2 agree on its charge at mid-gap. From the vacuum, the 4 functionals' (+1/0) levels span 0.18 eV, or 11% of HSE06's gap. From the vacuum, the 4 functionals' (0/-1) levels span 0.07 eV, or 4% of HSE06's gap.", "states": [{"charge": 1, "method": "HSE06", "net_spin_μB": 0, "structure": "One W lies 0.33 Å inwards and 0.83 Å sideways from a site of P, with 7 P at 2.30, 2.38 (×2), 2.51 (×2) and 2.80 (×2) Å. The sheet bends by 0.6 Å across the cell.", "Bader_charges_e": ["W +1.01"], "one_electron_levels_in_the_gap_eV": {"HSE06": ["0.91: empty, 65% on P, 35% on W", "0.95: empty, 65% on P, 35% on W", "1.45: empty, 96% on P"], "r²SCAN+rVV10 with spin–orbit coupling": ["0.43 (×2): empty", "0.57 (×2): empty", "1.01 (×2): empty"]}, "charge_correction_eV": 0.61, "nearest_atoms": ["W 0.00 0.00 0.17", "P -1.58 1.74 0.56", "P 1.58 1.74 0.56", "P 0.00 0.07 -2.13", "P 1.44 -2.03 0.48", "P -1.44 -2.03 0.48", "P 1.64 -1.37 -1.64", "P -1.64 -1.37 -1.64"]}, {"charge": 0, "method": "HSE06", "net_spin_μB": 1, "structure": "One W lies 0.18 Å inwards and 0.78 Å sideways from a site of P, with 6 P at 2.33, 2.39, 2.41, 2.47, 2.63 and 2.74 Å. The sheet bends by 0.6 Å across the cell.", "largest_moments_μB": ["W 0.75", "P 0.13"], "Bader_charges_e": ["W +0.96"], "one_electron_levels_in_the_gap_eV": {"HSE06": ["0.06: up, filled, 81% on P, 19% on W", "1.40: up, empty, 69% on P, 31% on W", "1.56: down, empty, 80% on P, 20% on W"], "r²SCAN+rVV10 with spin–orbit coupling": ["0.14: filled", "0.87: empty", "0.99: empty"]}, "nearest_atoms": ["W 0.00 0.00 0.39", "P -1.68 1.68 0.68", "P 1.53 1.83 0.74", "P -0.21 -0.01 -1.93", "P 1.31 -2.09 0.59", "P -1.59 -2.10 0.33", "P 1.51 -1.32 -1.48", "P -1.82 -1.58 -1.85", "P 3.34 0.68 0.62"], "next_states_found": [{"higher_by_eV": {"HSE06": 0.11}, "net_spin_μB": 3, "structure": "One W lies 0.11 Å outwards and 0.65 Å sideways from a site of P, with 5 P at 2.38, 2.43 (×2) and 2.75 (×2) Å. The sheet bends by 0.5 Å across the cell."}, {"higher_by_eV": {"HSE06": 0.16}, "net_spin_μB": 1, "structure": "One P lies 1.18 Å outwards and 1.06 Å sideways from a site of P, with 1 P at 2.17 Å and 1 W at 2.25 Å. From it, that site's other neighbours are 1 P at 3.88 Å. One W lies 1.01 Å inwards and 1.14 Å sideways from a site of P, with 7 P at 2.25, 2.36, 2.38, 2.58, 2.61, 2.69 and 2.86 Å. Those two sites are 2.20 Å apart, in one plane of atoms. The sheet bends by 0.4 Å across the cell."}]}, {"charge": -1, "method": "HSE06", "net_spin_μB": 0, "structure": "One P lies 1.23 Å outwards and 0.92 Å sideways from a site of P, with 1 P at 2.17 Å and 1 W at 2.26 Å. From it, that site's other neighbours are 1 P at 4.01 Å. One W lies 1.00 Å inwards and 1.04 Å sideways from a site of P, with 6 P at 2.26, 2.37, 2.42 (×2), 2.49 and 2.65 Å. A site of P is empty, and around it P–P is 3.45 Å, against 3.50 Å in the perfect sheet. Those two sites are 2.20 Å apart, in one plane of atoms. The sheet bends by 0.5 Å across the cell.", "Bader_charges_e": ["P -0.23", "W +1.06"], "one_electron_levels_in_the_gap_eV": {"HSE06": ["0.11: filled, 81% on P, 19% on W", "0.33: filled, 90% on P, 10% on W", "1.56: empty, 79% on P, 21% on W"], "r²SCAN+rVV10 with spin–orbit coupling": ["0.08 (×2): filled", "0.26 (×2): filled", "1.02 (×2): empty"]}, "charge_correction_eV": 0.6, "nearest_atoms": ["P 0.31 -0.06 2.05", "W 0.07 -0.07 -0.20", "P -2.23 0.81 0.17", "P 2.20 -0.75 1.23", "P 0.54 1.87 -1.46", "P -0.88 -1.94 -1.41", "P 1.86 -1.59 -0.79", "P -3.95 -0.55 0.51", "P 3.84 0.80 1.01"], "next_states_found": [{"higher_by_eV": {"HSE06": 0.12}, "net_spin_μB": 0, "structure": "One P lies 1.26 Å outwards and 1.27 Å sideways from a site of P, with 1 P at 2.20 Å and 1 W at 2.24 Å. From it, that site's other neighbours are 1 P at 3.89 Å. One W lies 0.91 Å inwards and 1.05 Å sideways from a site of P, with 7 P at 2.24, 2.32, 2.39, 2.50, 2.67, 2.72 and 2.82 Å. Those two sites are 2.20 Å apart, in one plane of atoms. The sheet bends by 0.3 Å across the cell."}, {"higher_by_eV": {"HSE06": 0.32}, "net_spin_μB": 2, "structure": "One W lies 0.53 Å inwards and 0.72 Å sideways from a site of P, with 7 P at 2.31, 2.46 (×2), 2.53 (×2) and 2.80 (×2) Å. The sheet bends by 0.5 Å across the cell."}]}], "lowest_neutral_shapes_of_the_search": [{"method": "r²SCAN+rVV10, roughly, in the small cell", "above_the_lowest_eV": 0.0, "net_spin_μB": 1, "structure": "One P lies 1.22 Å outwards and 0.96 Å sideways from a site of P, with 1 P at 2.16 Å and 1 W at 2.27 Å. From it, that site's other neighbours are 1 P at 3.87 Å. One W lies 0.97 Å inwards and 1.15 Å sideways from a site of P, with 7 P at 2.27, 2.35, 2.38, 2.59 (×2), 2.74 and 2.84 Å. Those two sites are 2.20 Å apart, in one plane of atoms. The sheet bends by 0.3 Å across the cell."}, {"method": "r²SCAN+rVV10, roughly, in the small cell", "above_the_lowest_eV": 0.03, "net_spin_μB": 1, "structure": "One W lies 0.22 Å inwards and 0.75 Å sideways from a site of P, with 6 P at 2.32, 2.38, 2.40, 2.52, 2.70 and 2.74 Å. The sheet bends by 0.3 Å across the cell."}, {"method": "r²SCAN+rVV10, roughly, in the small cell", "above_the_lowest_eV": 0.26, "net_spin_μB": 3, "structure": "One W lies 0.05 Å outwards and 0.57 Å sideways from a site of P, with 5 P at 2.37, 2.40 (×2) and 2.86 (×2) Å. The sheet bends by 0.3 Å across the cell."}], "run_times": ["r²SCAN+rVV10 single point in our DFT code (48 atoms): 12 s on 4 vCPUs (AMD EPYC).", "r²SCAN+rVV10 rough relaxations of the search, up to eight in turn, in our DFT code, 21 runs (48 atoms): 58 to 1,581 s each on 4 vCPUs (AMD EPYC 9755).", "relaxations with a learned potential, and not DFT (48 atoms): 5 s on one shared H100.", "r²SCAN+rVV10 single point in our DFT code, 6 runs (144 atoms): 32 to 161 s each on 16 vCPUs (AMD EPYC, AMD EPYC 9755, Intel Xeon 6975P-C).", "r²SCAN+rVV10 relaxation in our DFT code, 15 runs (144 atoms): 155 to 701 s each on 16 vCPUs (AMD EPYC 9755, Intel Xeon 6975P-C).", "HSE06 single point in our DFT code (144 atoms): 13 s on one H200.", "HSE06 relaxation in our DFT code, 14 runs (144 atoms): 15 to 50 s each on one H100.", "HSE06 search for a lower electronic state in our DFT code, 4 runs (144 atoms): 30 to 44 s each on one H100.", "r²SCAN+rVV10 search for a lower electronic state in our DFT code, 6 runs (144 atoms): 268 to 415 s each on 16 vCPUs (AMD EPYC 9755, Intel Xeon 6975P-C).", "screened hybrid single point in our DFT code (144 atoms): 35 s on one H200.", "screened hybrid single point with a search for a lower electronic state in our DFT code, 4 runs (144 atoms): 43 to 112 s each on one H100.", "rev-vdW-DF2 single point in our DFT code (144 atoms): 20 s on 16 vCPUs (AMD EPYC).", "rev-vdW-DF2 relaxation with a search for a lower electronic state in our DFT code, 4 runs (144 atoms): 170 to 670 s each on 16 vCPUs (AMD EPYC 9755).", "r²SCAN+rVV10 spin–orbit single point in our DFT code (144 atoms): 10 s on one H100.", "r²SCAN+rVV10 spin–orbit single point with a search for a lower electronic state in our DFT code, 4 runs (144 atoms): 17 to 31 s each on one H100."]}